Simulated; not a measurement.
{"formula": "VZn3", "space_group": "P4/mmm", "property": "electric field gradients and quadrupole couplings", "method": {"name": "r²SCAN", "program": "dft", "known_error": "In our tests on 74 crystals, none a known magnet or with a U, 83 quadrupole couplings lay typically 10% from the measured ones, but small ones can be far off, and in four salts with nearly degenerate d orbitals Fe's Mössbauer splittings were mostly 1.6 to 3 times too large."}, "notes": ["The gradients are for atoms at rest. Vzz is the tensor's principal value of largest size. A coupling is the size of eQVzz/h, for the isotope's tabulated quadrupole moment Q (Stone, IAEA, INDC(NDS)-0833, 2021). A site's number counts its element's sites in the structure's order.", "The gradients are those of the magnetic state, whose order, uneven filling of the orbitals or slight distortion can give a site a gradient or an asymmetry that the structure's symmetry forbids. Where it makes a site's atoms differ, the largest is given. An NQR line leaves out the hyperfine field of that order, which would split it.", "The remaining notes are on the crystal's structure and ground state.", "r²SCAN can give a metal moments that are too large, or that the real one lacks, and can choose the wrong order."], "caution": "Some of these results are doubtful; see the notes after them.", "structure": {"cell": {"a": 3.876, "c": 3.699}, "sites": [["V", "1a", 0, 0, 0], ["Zn", "1c", 0.5, 0.5, 0], ["Zn", "2e", 0, 0.5, 0.5]], "relaxed_in": "r²SCAN", "starting_structure": "a measured one from the Crystallography Open Database"}, "values": {"sites": {"V": {"Vzz_1e21_V_per_m2": -0.64, "asymmetry": 0.0, "Vzz_axis": "along c", "isotope": "51V", "quadrupole_coupling_size_MHz": 0.799, "highest_NQR_line_MHz": 0.171}, "Zn1": {"Vzz_1e21_V_per_m2": 5.17, "asymmetry": 0.0, "isotope": "67Zn", "quadrupole_coupling_size_MHz": 15.3, "highest_NQR_line_MHz": 4.58}, "Zn2": {"Vzz_1e21_V_per_m2": 4.03, "asymmetry": 0.72, "isotope": "67Zn", "quadrupole_coupling_size_MHz": 11.9, "highest_NQR_line_MHz": 3.29}}}, "ground_state": {"method": "r²SCAN", "program": "dft", "energy_above_hull_meV_per_atom": 0, "magnetic_order": "antiferromagnetic"}, "notes_on_the_results": {"notes": ["By Löwdin's projections, V's d orbitals hold 4.40 electrons, and dxy + dx²−y² − (dxz + dyz)/2 − dz² is −0.03, with z along the axis of Vzz. These counts move charge from anions to cations, so they compare only between sites with like neighbours, and to about 0.03 electron. A positive imbalance makes Vzz more positive, but uneven p orbitals, which aren't counted, often outweigh it.", "At Zn1 and Zn2, a coarser mesh of k-points may change the gradient by up to a quarter, or by 0.04 × 10²¹ V/m² where it is small.", "The remaining notes are on the crystal's structure and ground state.", "The crystal's relaxation began in space group Pm-3m with 4 atoms in the primitive cell, and didn't keep that symmetry."]}, "run_times": {"this_property": ["r²SCAN single point with electric field gradients, 2 runs (8 atoms, spin-polarised): 9 s (1,536 k-points) and 27 s (3,564 k-points) on 16 vCPUs (AMD EPYC).", "r²SCAN single point (8 atoms, 3,456 k-points, spin-polarised): 18 s on 16 vCPUs (AMD EPYC).", "Together these used 14 vCPU-minutes."]}}